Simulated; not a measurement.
{"formula": "Mg5Au6Sn", "space_group": "Cmmm", "property": "Bader charges", "method": {"name": "r²SCAN, with Bader's analysis of the density", "program": "our DFT code", "known_error": "In our tests on over 100 crystals, our DFT code's and VASP's mean charges of an element differed by 0.01 e in the median, and by about 0.3 e at most, in perchlorates, where our DFT code's match a calculation with all the electrons."}, "notes": ["Sites are numbered by element in the order of the structure's list, and are given only where an element's atoms differ by 0.05 e or more.", "A Bader charge is not an oxidation state: in a salt it's usually smaller, and in an alloy it also counts how the atoms share the space.", "Our own script averages the atoms' charges, and gives any maximum of the density on a bond between two like atoms of a non-metal or metalloid to those atoms.", "Electrons between the atoms, as in an electride, count as an atom's unless the density has a maximum there.", "The values leave out spin–orbit coupling."], "structure": {"cell": {"a": 4.627, "b": 13.988, "c": 6.708}, "sites": [["Mg", "2a", 0, 0, 0], ["Mg", "4i", 0, 0.3328, 0], ["Mg", "4j", 0, 0.3349, 0.5], ["Au", "4l", 0, 0.5, 0.2314], ["Au", "8n", 0, 0.1736, 0.2462], ["Sn", "2d", 0, 0, 0.5]], "relaxed_in": "r²SCAN", "starting_structure": "a calculated one from the Alexandria database"}, "values": {"mean_charges_e": {"Mg": 1.63, "Au": -1.43, "Sn": 0.41}, "charges_of_unlike_sites_e": {"Au1": -1.39, "Au2": -1.44}, "mean_basin_volumes_Å3": {"Mg": 5.7, "Au": 28.0, "Sn": 20.2}}, "ground_state": {"method": "r²SCAN", "program": "our DFT code", "energy_above_hull_meV_per_atom": 36, "magnetic_order": "none"}, "run_times": {"this_property": ["Our DFT code, r²SCAN single point with Bader charges (12 atoms, 432 k-points): 10 s on 16 vCPUs (AMD EPYC)."]}}